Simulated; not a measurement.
{"material": "amorphous Hf₆₅Al₂₂Si₁₃ oxide", "family": "amorphous high-κ oxides", "design": {"base": "Hf", "second": "Si", "second_percent": 13, "third": "Al", "third_percent": 22, "fourth": null, "fourth_percent": 0, "nitrogen": 0}, "nominal_atomic_percent": {"Al": 7.61, "Hf": 22.49, "O": 65.4, "Si": 4.5}, "method": "One cell of this glass, which learned potentials quenched from the melt and DFT then relaxed. One cell's values scatter about the glass's. Springs kept the hot anions from pairing. So fast a quench leaves more disorder than a real glass has, and the composition may really crystallise or unmix. VASP then calculated the cells in r²SCAN+rVV10 at one k-point, without spin. A cell counts as relaxed if no force is over 0.15 eV/Å. A learned potential proposes how the ions follow a strain or a field, and directions in which it slides are pinned. That can leave one cell's modulus a fifth too high. The moduli are Voigt's averages, an upper bound. Neighbours are counted within 1.32 times the cation's usual distance to its three nearest anions, and their means are over the cations. The mean bond length averages each kind of bond's median. The formation energy is from the elements' crystals and molecules, whose runs had their own cutoff and k-meshes, with no correction. The electrons' responses are plain r²SCAN's. The spectrum is of independent electrons on a finer mesh, with the empty bands raised by HSE06's shift. Tauc's line is fitted where α is 30,000 to 200,000 per cm, and no gap is given where it ends well below the cells' lowest transitions. The index is at 633 nm, from ε∞ in a finite field, with that spectrum's dispersion.", "check_against_measurements": {"summary": "Against measurements on dense films and bulk glasses of oxides and oxynitrides, this method's mean error, and its root-mean-square error in a change, were: density 1% low and 5% (45 cases); Young's modulus 18% low and 21% (29 cases); index 1% high and 3% (34 cases); dielectric constant κ 3% low and 37% (76 cases); Tauc gap 13% low and 23% (31 cases, and 1 with no value). Over amorphous materials of all sorts, they were 1% high and 2% for 50 bond lengths, and 1% high and 13% for 53 coordination numbers. No formation energy or thermal conductivity was compared.", "properties": {"density": {"bar": "met", "least_change_taken_as_resolved": "12%"}, "Young's modulus": {"bar": "missed, with an error in a change of 21% (23% among films), against a bar of 11% and 64% for predicting no change", "least_change_taken_as_resolved": "26%"}, "refractive index": {"bar": "missed, with an error in a change of 4.1% among films, against a bar of 3.5% and 19% for predicting no change", "least_change_taken_as_resolved": "7%"}, "dielectric constant κ": {"bar": "missed, with an error in a change of 37% (45% among films), against a bar of 15% and 90% for predicting no change", "least_change_taken_as_resolved": "57%"}, "Tauc gap": {"bar": "missed, with an error in a change of 23%, against a bar of 9% and 39% for predicting no change", "least_change_taken_as_resolved": "26%"}, "mean bond length": {"bar": "missed, with an error in a change of 2.7% among films, against a bar of 2% and 22% for predicting no change", "least_change_taken_as_resolved": "4%"}, "mean coordination number": {"bar": "missed, with an error in a change of 13% (15% among films), against a bar of 10% and 69% for predicting no change", "least_change_taken_as_resolved": "17%"}}}, "atoms_in_the_cell": {"Al": 6, "Hf": 22, "O": 63, "Si": 5}, "density_g_per_cm3": 7.482, "youngs_modulus_gpa": 144.932, "mean_coordination": 5.515, "mean_bond_length_angstrom": 2.003, "formation_energy_ev_per_atom": -3.501, "static_dielectric_constant": 14.042, "refractive_index": 1.951, "tauc_gap_ev": 5.718, "bulk_modulus_gpa": 124.532, "shear_modulus_gpa": 55.486, "electronic_dielectric_constant": 3.713, "hse06_gap_between_levels_at_gamma_ev": 5.773, "failures": [], "structure_from_the_learned_potential": {"cubic_cell_side_angstrom": 10.531, "positions_angstrom": {"Al": [[9.642, 1.754, 6.313], [7.259, 6.579, 3.357], [7.24, 0.476, 6.128], [10.349, 8.624, 1.711], [5.278, 1.634, 9.314], [8.31, 10.269, 3.785]], "Hf": [[9.991, 3.831, 9.488], [6.336, 9.661, 1.279], [5.602, 9.284, 8.797], [0.52, 4.455, 6.384], [2.101, 3.07, 3.427], [1.08, 1.103, 8.263], [2.12, 6.058, 9.29], [10.319, 5.619, 1.667], [8.786, 3.423, 3.516], [5.368, 1.6, 3.343], [5.522, 4.418, 5.169], [10.356, 0.983, 1.267], [8.354, 6.222, 7.135], [3.054, 9.887, 1.136], [7.594, 6.579, 0.192], [3.743, 7.555, 6.301], [8.829, 9.625, 8.792], [0.452, 7.92, 6.363], [3.79, 3.875, 7.909], [3.911, 1.008, 6.234], [1.545, 10.518, 4.501], [4.569, 5.076, 2.075]], "O": [[9.252, 10.405, 0.005], [6.018, 5.652, 0.903], [9.264, 8.047, 7.504], [7.2, 8.612, 10.003], [8.999, 2.216, 2.018], [0.336, 4.089, 2.824], [2.223, 7.225, 4.896], [4.863, 0.497, 8.001], [4.995, 8.033, 4.739], [1.002, 9.788, 1.16], [8.9, 4.935, 0.386], [7.391, 6.872, 5.188], [3.298, 1.389, 4.227], [0.86, 1.409, 3.192], [7.081, 7.904, 2.195], [4.707, 10.493, 2.22], [2.539, 10.486, 9.593], [5.784, 3.097, 8.487], [10.504, 2.836, 7.629], [7.389, 9.379, 5.102], [4.662, 8.946, 0.202], [3.807, 2.548, 9.786], [1.036, 9.411, 7.98], [2.974, 9.759, 5.893], [4.636, 3.001, 6.222], [9.468, 7.406, 0.821], [0.748, 7.287, 2.597], [5.775, 5.686, 3.58], [9.66, 0.534, 7.752], [0.2, 9.132, 4.892], [7.133, 4.525, 6.697], [7.227, 10.11, 7.722], [5.083, 2.684, 1.515], [2.045, 7.941, 10.095], [9.471, 9.819, 2.614], [6.819, 3.109, 4.003], [6.154, 0.463, 10.22], [3.876, 5.326, 9.368], [1.879, 4.489, 7.969], [1.918, 3.998, 5.107], [8.706, 0.883, 5.024], [3.725, 8.543, 8.193], [7.406, 6.288, 8.814], [0.876, 5.121, 0.019], [2.731, 2.037, 7.558], [8.185, 3.294, 9.037], [2.703, 1.36, 1.352], [9.671, 3.331, 5.318], [7.009, 0.401, 2.786], [0.425, 2.052, 10.089], [2.849, 3.887, 1.511], [2.57, 9.077, 3.044], [4.345, 5.583, 6.465], [7.702, 2.041, 6.852], [8.568, 5.44, 2.994], [5.699, 0.778, 5.265], [10.12, 6.195, 5.772], [5.873, 8.053, 7.042], [1.938, 7.009, 7.428], [3.249, 6.519, 2.462], [4.229, 3.71, 3.686], [0.854, 1.079, 6.028], [9.871, 5.289, 8.071]], "Si": [[6.397, 8.163, 5.496], [2.262, 7.492, 3.288], [2.319, 9.017, 8.917], [3.593, 2.594, 0.844], [7.231, 3.261, 7.773]]}}, "structure_relaxed_by_dft": {"cubic_cell_side_angstrom": 10.514, "positions_angstrom": {"Al": [[9.63, 1.762, 6.309], [7.243, 6.554, 3.333], [7.236, 0.478, 6.118], [10.332, 8.612, 1.701], [5.257, 1.628, 9.297], [8.308, 10.257, 3.775]], "Hf": [[9.988, 3.838, 9.471], [6.353, 9.653, 1.275], [5.591, 9.262, 8.782], [0.518, 4.468, 6.38], [2.099, 3.074, 3.437], [1.08, 1.104, 8.253], [2.124, 6.046, 9.288], [10.301, 5.613, 1.673], [8.778, 3.403, 3.513], [5.357, 1.591, 3.346], [5.516, 4.413, 5.164], [10.371, 0.992, 1.26], [8.331, 6.227, 7.107], [3.066, 9.855, 1.14], [7.592, 6.564, 0.179], [3.727, 7.551, 6.297], [8.813, 9.611, 8.772], [0.448, 7.918, 6.346], [3.78, 3.876, 7.882], [3.9, 1.006, 6.227], [1.539, 10.495, 4.487], [4.573, 5.045, 2.062]], "O": [[9.277, 10.383, 10.512], [6.024, 5.64, 0.905], [9.242, 8.043, 7.485], [7.203, 8.609, 9.987], [8.995, 2.208, 2.005], [0.343, 4.085, 2.838], [2.206, 7.205, 4.892], [4.835, 0.484, 7.993], [4.963, 8.021, 4.711], [1.017, 9.769, 1.183], [8.888, 4.934, 0.381], [7.364, 6.86, 5.164], [3.29, 1.381, 4.229], [0.856, 1.41, 3.193], [7.076, 7.889, 2.184], [4.709, 10.476, 2.212], [2.536, 10.475, 9.581], [5.764, 3.087, 8.469], [10.498, 2.838, 7.618], [7.375, 9.37, 5.081], [4.671, 8.923, 0.194], [3.787, 2.543, 9.77], [1.018, 9.384, 7.98], [2.948, 9.723, 5.903], [4.645, 2.982, 6.21], [9.456, 7.396, 0.808], [0.746, 7.276, 2.588], [5.76, 5.668, 3.567], [9.642, 0.54, 7.733], [0.179, 9.116, 4.858], [7.121, 4.518, 6.682], [7.209, 10.099, 7.704], [5.056, 2.69, 1.519], [2.053, 7.933, 10.1], [9.444, 9.807, 2.588], [6.809, 3.096, 4.004], [6.151, 0.467, 10.2], [3.88, 5.319, 9.365], [1.861, 4.479, 7.993], [1.941, 3.991, 5.133], [8.699, 0.893, 5.01], [3.714, 8.52, 8.186], [7.374, 6.295, 8.782], [0.875, 5.115, 0.031], [2.724, 2.045, 7.538], [8.176, 3.298, 9.027], [2.685, 1.345, 1.353], [9.666, 3.337, 5.319], [7.001, 0.409, 2.783], [0.443, 2.06, 10.07], [2.824, 3.882, 1.516], [2.584, 9.055, 3.052], [4.338, 5.569, 6.463], [7.697, 2.039, 6.843], [8.55, 5.412, 2.984], [5.689, 0.768, 5.265], [10.093, 6.197, 5.754], [5.851, 8.054, 7.013], [1.929, 6.987, 7.413], [3.242, 6.49, 2.457], [4.215, 3.699, 3.689], [0.86, 1.073, 6.019], [9.846, 5.287, 8.05]], "Si": [[6.37, 8.157, 5.461], [2.26, 7.469, 3.283], [2.311, 9.005, 8.911], [3.563, 2.589, 0.843], [7.219, 3.258, 7.765]]}}, "run_times": ["melt and quench on the learned potential PET-MAD-S 1.6 (with VASP's single points, to correct its pressure), 6 runs (96 to 101 atoms): 6,664 to 7,515 s each on 4 vCPUs (AMD EPYC).", "r²SCAN+rVV10 relaxation in VASP, 6 runs (96 to 101 atoms): 262 to 492 s each on 16 vCPUs (AMD EPYC, Intel Xeon).", "r²SCAN response to a field in VASP, 4 runs (96 to 101 atoms): 892 to 3,286 s each on 16 vCPUs (AMD EPYC, Intel Xeon).", "r²SCAN+rVV10 force constants in VASP, 4 runs (96 to 101 atoms): 435 to 1,059 s each on 16 vCPUs (AMD EPYC, Intel Xeon).", "r²SCAN+rVV10 elastic constants in VASP, 6 runs (96 to 101 atoms): 597 to 1,637 s each on 16 vCPUs (AMD EPYC, Intel Xeon).", "HSE06 levels in VASP, 4 runs (96 to 101 atoms): 160 to 528 s each on 16 vCPUs (AMD EPYC, Intel Xeon).", "r²SCAN optical spectrum in VASP, 4 runs (96 to 101 atoms): 450 to 981 s each on 16 vCPUs (AMD EPYC, Intel Xeon)."]}